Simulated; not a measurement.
{"formula": "CoPdAu", "space_group": "P4/nmm", "property": "magnetocrystalline anisotropy and orbital moments", "method": {"name": "r²SCAN with spin–orbit coupling, in the projected form, by second variation, summed by tetrahedra", "program": "dft", "known_error": "On 20 ferromagnetic metals in our tests, given their measured structures and orders, it had the measured easy direction for 16 and the anisotropy constant within a factor of two for 10, but another order can reverse its sign. r²SCAN has no unique form for spins that can tilt. On 60 random magnets with small cells, in the DFT code but with smearing, older PAW data and coarser k-meshes, the spin–orbit part in its multicollinear form, which we trust less, differed from the projected form's by a median of 21%, and had the other sign for 6. In the projected form, second variation came within 10% of self-consistent runs for 56 of the 58 of those that had both."}, "notes": ["These values belong to the calculated collinear order, which may well not be the real one, and another order would have others.", "The anisotropy field is 2K/M, the magnetic hardness is √(K/μ₀M²), and the bound on the energy product is for a coercivity as large as that field.", "With so heavy an element, second variation can be a third off a self-consistent result.", "The anisotropy is for 0 K, and includes the dipolar energy. We haven't tested the orbital moments against measurements.", "The remaining notes are on the crystal's structure and ground state.", "r²SCAN puts the magnetic metals Cr, Fe and Co too low in energy beside many of their compounds, so one that has been made can seem unstable, most of all where that element is among its competing phases.", "r²SCAN can give a metal moments that are too large, or that the real one lacks, and can choose the wrong order."], "caution": "The crystal's structure or ground state is in some doubt; see the notes after the results.", "values": {"anisotropy_constant_MJ_per_m3": 1.46, "anisotropy_energy_meV_per_magnetic_atom": 0.4, "easy_axis": "c", "direction_is_clear_of_the_k_point_error": true, "anisotropy_field_T": 6.3, "magnetic_hardness_parameter": 2.33, "bound_on_the_energy_product_kJ_per_m3": 67, "spin_magnetisation_T": 0.58, "orbital_moments_μB": {"spins along c": {"Co": 0.088, "Pd": 0.023}, "spins along a": {"Co": 0.067, "Pd": 0.026}}}, "structure": {"origin_choice": 2, "cell": {"a": 2.909, "c": 10.386}, "sites": [["Co", "2c", 0.25, 0.25, 0.0574], ["Pd", "2c", 0.25, 0.25, 0.7879], ["Au", "2c", 0.25, 0.25, 0.4008]], "relaxed_in": "r²SCAN", "starting_structure": "a calculated one from the Alexandria database"}, "ground_state": {"method": "r²SCAN", "program": "dft", "energy_above_hull_meV_per_atom": 53, "magnetic_order": "ferromagnetic", "kind_of_order_is_decided_in_this_method": false}, "notes_on_the_results": {"notes": ["Spin–orbit coupling is added to the collinear state by second variation. In r²SCAN the spin moments within atomic spheres are Co 2.16, Pd 0.15 μB.", "The easy axis is c. Spins at right angles to it, along a, cost 0.40 meV per magnetic atom more, so K = 1.46 MJ/m³, to within about 0.22 from the k-points and how they are summed.", "In meV per magnetic atom, the energy along a less that along c is made of +0.353 from spin–orbit coupling in second variation with smearing, +0.120 from removing the smearing and −0.072 from the dipolar fields between the atoms (without a sample's shape). Half the change in each element's spin–orbit energy is Co +0.314, Pd +0.055, Au −0.029. That splits what two elements cause together equally between them, and would add up to the first part if second order were exact.", "Orbital moments are means over a site's atoms, projected on orthogonalised (Löwdin) atomic orbitals, in second variation, and positive where parallel to the atom's spin.", "The dipolar part is summed over the spin density of the run without spin–orbit coupling. It leaves out each atom's field on itself, taking an atom to be all the points that lie nearest to it.", "In its projected form, r²SCAN sees the spin density only along the direction that is being tested, so a tilt of the spins away from that direction has no exchange field.", "The finest k-mesh has 13,122 points. The directions' energies are summed on it by tetrahedra, which have no smearing but converge more slowly with the k-mesh. The density, the spin and orbital moments and the elements' shares have a Gaussian smearing of 0.1 eV. The PAW data and the cutoff, of 561 eV, are the defaults of the DFT code.", "The remaining notes are on the crystal's structure and ground state.", "The magnetic order is undecided, since the lowest states are too close to rank with confidence."]}, "run_times": {"this_property": ["r²SCAN single point (6 atoms, 486 k-points, spin-polarised): 23 s on 4 vCPUs (Intel Xeon).", "NumPy and SciPy, dipolar sum over the spin density: 4 s on 4 vCPUs (Intel Xeon).", "r²SCAN single point with force-theorem magnetic anisotropy, continued from the converged state, 2 runs (6 atoms, 486 k-points, spin-polarised): 2.7 min (3,888-point k-mesh for the non-self-consistent bands) and 5.3 min (13,122-point k-mesh for the non-self-consistent bands) on 4 vCPUs (Intel Xeon).", "Together these used 34 vCPU-minutes."]}}